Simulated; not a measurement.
{"formula": "Cs2SrPuO4", "space_group": "P2/m", "property": "band gap", "method": {"name": "HSE06, without phonons or spin–orbit coupling", "program": "dft", "known_error": "We have no test on such magnets, and in our tests on four magnetic dioxides of actinides HSE06 missed the measured gap by 0.3 eV on average."}, "notes": ["Whether the gap is direct is judged in the zone of the magnetic cell, which is twice as large as the crystal's primitive cell and folds its bands.", "Spin–orbit coupling, which is left out, splits a partly filled f shell, and may change this gap markedly.", "The remaining notes are on the crystal's structure and ground state.", "A partly filled 5f shell has several states in r²SCAN, and a calculation can end in one that is up to 0.1 eV per atom above the lowest, with another gap and another ranking of the magnetic orders.", "r²SCAN puts the filled 5f levels of plutonium too high and the empty ones too low, so the real gap may be much wider than r²SCAN's, as it was by 1.5 to 2 eV in our tests of three dioxides.", "r²SCAN can choose the wrong magnetic order, or give one to a crystal that really has none."], "caution": "The crystal's structure or ground state is in some doubt; see the notes after the results.", "structure": {"cell": {"a": 6.371, "b": 3.675, "c": 7.185, "beta": 107.88}, "sites": [["Cs", "1a", 0, 0, 0], ["Cs", "1e", 0.5, 0.5, 0], ["Sr", "1f", 0, 0.5, 0.5], ["Pu", "1g", 0.5, 0, 0.5], ["O", "2m", 0.2652, 0, 0.6652], ["O", "2n", 0.2991, 0.5, 0.3289]], "relaxed_in": "r²SCAN", "starting_structure": "a calculated one from the Alexandria database"}, "values": {"band_gap_eV": 3.06, "gap_type": "direct", "least_direct_gap_eV": 3.06, "band_gap_with_spin_orbit_eV": null}, "ground_state": {"method": "r²SCAN", "program": "dft", "energy_above_hull_meV_per_atom": 0, "band_gap_eV": 1.37, "band_gap_with_spin_orbit_eV": 1.11, "magnetic_order": "antiferromagnetic"}, "notes_on_the_results": {"notes": ["HSE06 with spin–orbit coupling isn't set up here for magnets. The change that the coupling makes in r²SCAN would leave a gap of 2.81 eV, but what it does to this partly filled shell there needn't hold in HSE06.", "The remaining notes are on the crystal's structure and ground state.", "The ground state's moments on plutonium are the spins alone, without the orbital moments that spin–orbit coupling brings. The real moments on plutonium, and their order, may be quite different, or they may vanish."]}, "run_times": {"this_property": ["HSE06 single point with band energies, 2 runs (16 atoms, 3×3×3 k-mesh, bands at 5 k-points, spin-polarised): 4.8 to 6.8 min each on 16 vCPUs (Intel Xeon).", "PBEsol+U single point, 2 runs (16 atoms, 2×2×2 k-mesh, spin-polarised): 11 to 22 s each on 4 vCPUs (Intel Xeon).", "PBEsol+U search for the lowest filling of the orbitals (16 atoms, 2×2×2 k-mesh, spin-polarised, light settings): 2.3 min on 4 vCPUs (Intel Xeon).", "Together these used 3.3 vCPU-hours."]}}